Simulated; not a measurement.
{"formula": "Ti3Ru4Zn", "space_group": "R-3m", "property": "surface energy and work function", "of": {"face": "(0 0 0 1)", "termination": "half a plane of Zn, with Ru at 0.94 Å beneath it as cut"}, "method": {"name": "r²SCAN on a slab", "program": "dft", "known_error": "In our r²SCAN tests, work functions were 0.2 eV too low on average and up to 0.7 (37 faces of 16 crystals), and five elements' mean surface energies within 21% of measurement; compounds' are untested."}, "notes": ["The surface stress is rough: in our test on one face of a metal, it went from 0.8 to 1.9 N/m with the mesh and the thickness.", "The cut leaves half of one plane on each side, and a face that ends in a whole plane can have very different values.", "The cut breaks 24.8 Ru–Zn (2.63 to 2.67 Å), 18.6 Ru–Ru (3.13 Å), 18.6 Ti–Zn (2.98 Å) and 12.4 Ti–Ru (2.58 Å) bonds per nm², for the two new faces together.", "The slab is bare and stoichiometric. A learned potential (PET-OMat) chose its cut and starting positions, from which r²SCAN relaxed it. A reconstruction may have been missed, and no other thickness was tried."], "structure": {"cell": {"a": 4.319, "c": 20.926}, "sites": [["Ti", "3a", 0, 0, 0], ["Ti", "6c", 0, 0, 0.2447], ["Ru", "6c", 0, 0, 0.1216], ["Ru", "6c", 0, 0, 0.3742], ["Zn", "3b", 0, 0, 0.5]], "relaxed_in": "r²SCAN", "starting_structure": "a guess, made by putting other elements into another crystal's structure, and relaxing or resizing it with learned potentials", "slab": {"atoms": 32, "thickness_A": 14.0, "surface_cell": {"a": 4.32, "b": 7.48, "gamma": 90.0}}}, "values": {"surface_energy_J_per_m2": 2.5, "work_function_eV": 4.41, "tensile_surface_stress_averaged_over_directions_N_per_m": 2.0, "outer_atoms_move_out_from_slab_middle_A": {"Zn": -0.06}}, "ground_state": {"method": "r²SCAN", "program": "dft", "energy_above_hull_meV_per_atom": 4, "magnetic_order": "none"}, "notes_on_the_results": {"notes": ["Another cut of this face gives 2.52 J/m², as the mean of its two sides."]}, "run_times": {"this_property": ["The learned potential PET-OMat, first guess at the structure, which DFT may not use (8 atoms): 8 s on 4 vCPUs (AMD EPYC).", "The learned potential PET-OMat, screening and relaxations of candidate slabs, 4 runs (at most 112 atoms): from 34 s (1 face) to 1.9 min (15 faces) on 16 vCPUs, summing to 3.9 min.", "r²SCAN relaxation in a fixed cell, 7 runs (cell with vacuum): from 15 s (16 atoms, 81 k-points, 5 steps) to 77 s (48 atoms, 27 k-points, 5 steps) on 16 vCPUs, summing to 5.5 min.", "r²SCAN single point, 2 runs: 72 s (16 atoms, 169 k-points, cell with vacuum) and 90 s (8 atoms, 1,690 k-points) on 4 vCPUs (Intel Xeon).", "r²SCAN single point, 10 runs: from 24 s (8 atoms, 1,872 k-points) to 2.0 min (16 atoms, 1,040 k-points) on 16 vCPUs, summing to 7.4 min.", "Together these used 4.7 vCPU-hours.", "These runs were for 7 cuts of its faces together."]}}